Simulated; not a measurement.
{"formula": "K2NaCuF6", "space_group": "Fm-3m", "property": "electric field gradients and quadrupole couplings", "method": {"name": "r²SCAN", "program": "dft", "known_error": "In our tests on 74 crystals, none a known magnet or with a U, 83 quadrupole couplings lay typically 10% from the measured ones, but small ones can be far off, and in four salts with nearly degenerate d orbitals Fe's Mössbauer splittings were mostly 1.6 to 3 times too large."}, "notes": ["The gradients are for atoms at rest. Vzz is the tensor's principal value of largest size. A coupling is the size of eQVzz/h, for the isotope's tabulated quadrupole moment Q (Stone, IAEA, INDC(NDS)-0833, 2021).", "The gradients are those of the magnetic state, whose order, uneven filling of the orbitals or slight distortion can give a site a gradient or an asymmetry that the structure's symmetry forbids. Where it makes a site's atoms differ, the largest is given. An NQR line leaves out the hyperfine field of that order, which would split it.", "The remaining notes are on the crystal's structure and ground state.", "r²SCAN can choose the wrong magnetic order, or give one to a crystal that really has none."], "caution": "The crystal's structure or ground state is in some doubt; see the notes after the results.", "values": {"sites": {"K": {"Vzz_1e21_V_per_m2": 0.0}, "Na": {"Vzz_1e21_V_per_m2": 0.0}, "Cu": {"Vzz_1e21_V_per_m2": -0.015, "asymmetry": 0.0, "isotope": "63Cu", "quadrupole_coupling_size_MHz": 0.082, "highest_NQR_line_MHz": 0.041}, "F": {"Vzz_1e21_V_per_m2": 12.1, "asymmetry": 0.0, "Vzz_axis": "along ⟨100⟩ (towards a neighbouring Cu)"}}}, "structure": {"cell": {"a": 8.187}, "sites": [["K", "8c", 0.25, 0.25, 0.25], ["Na", "4a", 0, 0, 0], ["Cu", "4b", 0.5, 0.5, 0.5], ["F", "24e", 0.2695, 0, 0]], "relaxed_in": "r²SCAN", "starting_structure": "a calculated one from the Materials Project"}, "ground_state": {"method": "r²SCAN", "program": "dft", "energy_above_hull_meV_per_atom": 0, "magnetic_order": "antiferromagnetic"}, "notes_on_the_results": {"notes": ["Among the atoms of F, Vzz lies along 3 different directions.", "By Löwdin's projections, F's p orbital along the axis of Vzz holds 1.79 electrons, and the two across it 1.97 each on average. These counts move charge from anions to cations, so they compare only between sites with like neighbours, and to about 0.03 electron. In our tests an imbalance of under 0.2 electron followed the gradient poorly.", "The remaining notes are on the crystal's structure and ground state.", "Without a U, the gap in r²SCAN of a compound with moments on an open d shell can be several times too narrow."]}, "run_times": {"this_property": ["r²SCAN single point with electric field gradients (20 atoms, 216 k-points, spin-polarised): 17 s on 16 vCPUs (AMD EPYC).", "r²SCAN single point (20 atoms, 216 k-points, spin-polarised): 23 s on 16 vCPUs (AMD EPYC).", "Together these used 11 vCPU-minutes."]}}